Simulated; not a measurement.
{"formula": "Sr2RhTaO6", "space_group": "I4/m", "property": "point defect", "of": {"defect": "interstitial H"}, "method": {"name": "HSE06 supercell at one k-point, with the atoms held where r²SCAN left them after a search in PBEsol, and corrected for its size", "program": "VASP 6.6.1, with our DFT code for the band gap and the permittivities, and pydefect 0.10.1 for the correction"}, "notes": ["Charges from +1 to −1 were calculated, in a supercell of 60 atoms whose images lie 9.7 Å apart. There, at one mean-value k-point, away from Γ, VASP relaxed 13 defect structures with PBEsol, and then, with r²SCAN, the best at each charge that the defect held. A relaxation stops, often at its first step in the second functional, once it is predicted to gain under 4 meV more in the first or 8 meV in the second, and that gain is counted. One that runs out of steps may have up to 50 meV left. The size correction (after Kumagai and Oba) uses a static permittivity of 18 to 21 by axis.", "Only its likeliest places were calculated, so a lower one may have been missed. Only the nearest neighbours are listed, so longer bonds may be left out.", "In such a compound of Rh and Ta, HSE06's gap may be too wide as well as too narrow, and the levels' depths err with it.", "The remaining notes are on the crystal's structure and ground state.", "In our tests on compounds of Rh, Ir, Pd, Pt or Au with oxygen or a halogen, the gap in r²SCAN was typically 30 to 50% narrower than HSE06's, which may itself be too wide."], "caution": "Some of these results are doubtful; see the notes after them.", "values": {"host_band_gap_eV": 3.02, "stable_charges": [1, 0], "transition_levels": [{"charges": "+1/0", "above_valence_band_eV": 2.43, "below_conduction_band_eV": 0.59}]}, "structure": {"cell": {"a": 5.593, "c": 8.001}, "sites": [["Sr", "4d", 0, 0.5, 0.25], ["Rh", "2a", 0, 0, 0], ["Ta", "2b", 0, 0, 0.5], ["O", "4e", 0, 0, 0.2534], ["O", "8h", 0.2157, 0.2913, 0]], "relaxed_in": "r²SCAN", "starting_structure": "a calculated one, made by putting other elements into a structure from the Materials Project or the Crystallography Open Database and relaxing it with the learned potential PET-OMat"}, "ground_state": {"method": "r²SCAN", "program": "our DFT code", "energy_above_hull_meV_per_atom": 0, "magnetic_order": "none"}, "notes_on_the_results": {"notes": ["VASP then ran HSE06 on three of the defect's structures and on the perfect cell, with the atoms held. Those are the states that were stable in r²SCAN or might become so, and the hybrid hasn't tested any other charge. The valence-band top is the perfect cell's highest level, moved by r²SCAN's step from its k-point to the true top, and the gap of 3.0 eV is HSE06's by our DFT code. These values leave out spin–orbit coupling, which narrows the ground state's gap by 0.04 eV.", "As the Fermi level rises through the gap, the defect's charge goes from +1 to 0. (+1/0) lies 2.43 eV above the valence-band top and 0.59 eV below the conduction-band bottom. No negative state was found to be stable in the gap (though the crossing (0/−1) lies only 0.07 eV inside the conduction band).", "Counting from the valence-band top, the study from r²SCAN's energies, in the same gap, has (+1/0) at 2.45 eV; (0/−1) unsettled at 2.83 eV. That study's energy at a charge of 0 isn't plain r²SCAN's, whose self-interaction tends to spread a carrier. The trapped electron's energy is taken from its orbital, as calculated in the same structure without that carrier.", "At a charge of +1, it has 1 O at 1.00 Å. At a charge of 0, with one unpaired electron and 78% of the atoms' spin on one Rh, it has 1 O at 1.00 Å.", "With self-interaction taken out, the study in r²SCAN traps an electron 0.57 eV from the conduction-band bottom, at a charge of 0. Methods can differ by half an eV or more on such a carrier, even on one structure.", "Another form of this crystal is 1 meV per atom lower, so this one may be unstable to a distortion that this supercell can't hold."], "on_the_method": {"known_error": "This sort of defect wasn't checked systematically, but donors' levels deeper than 0.1 eV were 0.3 eV from measured ones on average, and anion vacancies' 0.5 eV."}}, "run_times": {"this_property": ["Our DFT code, HSE06 single point with band energies (10 atoms, 4×4×4 k-mesh, bands at 3 k-points): 24 s on 16 vCPUs (AMD EPYC).", "Our DFT code, r²SCAN single point with band energies (10 atoms, 6×6×6 k-mesh, bands at 4 k-points): 12 s on 4 vCPUs (AMD EPYC).", "Our DFT code, r²SCAN DFPT Γ-point phonons, permittivity and Born charges with their ground state (10 atoms, 5×5×5 k-mesh, further k-points of its own for the field's response): 26 s on 16 vCPUs (AMD EPYC).", "pydefect, finite-size charge corrections, 23 runs: 2 to 3 s each on 4 vCPUs (AMD EPYC), summing to 50 s.", "Its runs, timed or not, include those on the perfect crystal, and the semilocal search for the defect's structures."]}}